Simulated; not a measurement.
{"property": "how strain changes a hop's barrier", "host": "zinc-blende BAs", "formula": "BAs", "defect": "an interstitial Be", "symbol": "Be_i", "method": "Plane-wave PAW DFT, in a supercell of 256 sites with one k-point away from Γ, Gaussian smearing of 0.01 eV and no symmetry, at 0 K and without vibrations, dispersion or spin–orbit coupling. The starts are the lowest form and the highest saddle of the lowest path for long-range travel that a search with elastic bands had found in r²SCAN, without strain and with an older build. r²SCAN relaxed the atoms to 0.005 eV/Å without strain, and to 0.01 at each strain of the series. The saddle, to twice those forces, came from a minimum-mode search that tested its curvature and order once but not its ends, and was mostly followed by relaxations across that mode and our own Newton steps along it. HSE06 and PBEsol each moved the atoms again, without strain. Each method has its own lattice and elastic constants, and its cutoff's middle is 450 eV in r²SCAN, 390 eV in HSE06 and 390 eV in PBEsol. Each relaxed cell was searched for lower electronic states. A strained one starts from the unstrained structure and magnetic order, so another form may come lower under strain. Dipoles come from the stress less the perfect supercell's, averaged over the defect's own symmetry. Charged formation energies have Kumagai and Oba's correction, with r²SCAN's static permittivity and its slope in the strain. Their dipoles take the band edge's own slope, in place of the program's estimated offset. A barrier is a plain difference of energies.", "known_error": "This kind missed its check against measurements. The main methods missed five measured migration volumes, all small, by 93% of their mean size on average. Only one was in a host with a gap, germanium, where r²SCAN has the right sign but over twice the size. No saddle's anisotropy was checked. A migration volume can depend on the supercell's size, mostly in oxides and Ge. In r²SCAN a larger supercell changed 13 of 77 migration volumes by over 10% and 0.5 Å³, with a median of 19% among those. Ten of them were among the 32 in oxides, and two among the five in Ge.", "definitions": "Strain and stress are positive in tension. The conventional cell's a lies along x and its b in the plane of x and y, and tensors are listed as xx, yy, zz, yz, xz and xy. The elastic dipole is minus the formation energy's slope in the strain, with the atoms' chemical potentials fixed. The relaxation volume is that energy's slope in the pressure, where 1 Å³ is 6.24 meV/GPa. It's the crystal's change of volume at a fixed number of sites. An atom's listed neighbours are only its nearest, and may leave out bonds that are over about a tenth longer. A charged defect's values depend on where its electrons go, and have the Fermi level tied to the valence band's top unless they name the conduction band. Where a strain splits either edge, dipoles and slopes take its mean. The barrier is the saddle's energy over the lowest form's, which needn't lie beside it, and leaves out the defect's formation. The migration dipole is the saddle's less the mean over the lowest form's orientations, and a positive migration volume means that pressure raises the barrier. Under biaxial strain the crystal is a film on the named plane with a free face, and under uniaxial stress a bar along the named direction with free sides, both by linear elasticity. Slopes are for the printed orientation under each equivalent plane or direction. The series takes at each sign the one that lowers the energy most, as if the defect could turn, and does so for the form and the saddle separately, so it gives the easiest copy of this hop, which needn't be enough for long-range travel. The barrier's slopes hold only while a strain splits the lowest form's orientations by less than kT.", "notes": ["This charge needn't be the stable one at a given Fermi level."], "host_crystal": {"space_group": "F-43m", "a_b_c_Å": {"r²SCAN": [4.785, 4.785, 4.785], "HSE06": [4.771, 4.771, 4.771], "PBEsol": [4.768, 4.768, 4.768]}, "volume_per_atom_Å3": {"r²SCAN": 13.69, "HSE06": 13.58, "PBEsol": 13.55}, "bulk_modulus_GPa": {"r²SCAN": 140, "HSE06": 146, "PBEsol": 140}, "elastic_constants_in_r²SCAN_GPa": {"C11": 289, "C12": 66, "C44": 157}, "band_gap_eV": {"r²SCAN": 1.38, "HSE06": 1.82, "PBEsol": 1.08}, "gap_under_pressure_meV_per_GPa": {"r²SCAN": -7.0, "HSE06": -6.7, "PBEsol": -7.1}}, "lowest_form": {"charge": 2, "net_spin_μB": 0, "structure_in_r²SCAN": {"point_group_within_0.04_Å": "-43m", "in_words": "One Be lies between the sites, with 4 B at 2.08 Å and 6 As at 2.46 Å.", "nearest_atoms_Å": ["Be 0.00 0.00 0.00", "B 1.20 1.20 1.20", "B 1.20 -1.20 -1.20", "B -1.20 -1.20 1.20", "B -1.20 1.20 -1.20", "As 0.00 0.00 2.46", "As 0.00 0.00 -2.46", "As 0.00 -2.46 0.00", "As 2.46 0.00 0.00", "As -2.46 0.00 0.00", "As 0.00 2.46 0.00"]}, "Bader_charges_and_volumes_in_r²SCAN": "Be +1.69 e and 1.8 Å³; the perfect host's As -0.21 e and 18.7 Å³; the perfect host's B +0.21 e and 8.7 Å³", "elastic_dipole_eV": {"r²SCAN": [6.3, 6.3, 6.3, 0.0, 0.0, 0.0], "HSE06": [6.2, 6.2, 6.2, 0.0, 0.0, 0.0], "PBEsol": [6.2, 6.2, 6.2, 0.0, 0.0, 0.0]}, "relaxation_volume_Å3": {"r²SCAN": 7.2, "HSE06": 6.8, "PBEsol": 7.1}, "relaxation_volume_with_the_Fermi_level_at_the_conduction_band_Å3": {"r²SCAN": 5.0, "HSE06": 4.6, "PBEsol": 4.8}}, "saddle": {"charge": 2, "net_spin_μB": 0, "structure_in_r²SCAN": {"point_group_within_0.04_Å": "3m", "in_words": "One Be lies between the sites, with 3 As at 2.12 Å, 3 B at 2.18 Å and 1 As at 2.51 Å.", "nearest_atoms_Å": ["Be 0.00 0.00 0.00", "As -1.01 -1.01 -1.58", "As 1.58 -1.01 1.01", "As -1.01 1.58 1.01", "B 0.26 0.26 2.15", "B 0.26 -2.15 -0.26", "B -2.15 0.26 -0.26", "As 1.45 1.45 -1.45"]}, "Bader_charges_and_volumes_in_r²SCAN": "Be +1.66 e and 1.9 Å³", "elastic_dipole_eV": {"r²SCAN": [8.7, 8.7, 8.7, 0.9, 0.9, -0.9], "HSE06": [8.5, 8.5, 8.5, 0.9, 0.9, -0.9], "PBEsol": [8.4, 8.4, 8.4, 0.9, 0.9, -0.9]}, "relaxation_volume_Å3": {"r²SCAN": 9.9, "HSE06": 9.3, "PBEsol": 9.5}, "relaxation_volume_with_the_Fermi_level_at_the_conduction_band_Å3": {"r²SCAN": 7.7, "HSE06": 7.2, "PBEsol": 7.3}}, "hop": {"largest_moves_between_its_ends": "Be by (1.2, 1.2, -1.2) Å", "barrier_eV": {"r²SCAN": 1.22, "HSE06": 1.3, "PBEsol": 1.26}, "migration_dipole_eV": {"r²SCAN": [2.4, 2.4, 2.4, 0.9, 0.9, -0.9], "HSE06": [2.3, 2.3, 2.3, 0.9, 0.9, -0.9], "PBEsol": [2.1, 2.1, 2.1, 0.9, 0.9, -0.9]}, "migration_volume_Å3": {"r²SCAN": 2.7, "HSE06": 2.6, "PBEsol": 2.4}, "slopes_of_the_barrier": {"meV_per_%_of_biaxial_strain": {"(0 0 1), (0 1 0), (1 0 0)": {"r²SCAN": -36, "HSE06": -36, "PBEsol": -32}}, "meV_per_%_of_strain_under_uniaxial_stress": {"[1 1 0], [1 0 -1], [0 1 -1]": {"r²SCAN": -9, "HSE06": -8, "PBEsol": -6}, "[1 -1 0], [0 1 1], [1 0 1]": {"r²SCAN": -27, "HSE06": -27, "PBEsol": -25}}}, "classical_rates_with_an_assumed_prefactor_of_1e13_per_s": {"at_400_°C": {"log10_of_hops_per_s": {"r²SCAN": 3.8, "HSE06": 3.2, "PBEsol": 3.6}, "factor_at_1_GPa_of_pressure": {"r²SCAN": 0.75, "HSE06": 0.76, "PBEsol": 0.77}, "range_of_the_methods_in_decades": 0.6}}}, "agreement_of_the_methods": "Each of the defect's volumes and slopes has 3 methods. Of the 8 that aren't close to zero, they agree on every sign, and their range is a median 7% of the largest size.", "series_in_r²SCAN": {"hydrostatic_pressure": {"volume_change_%": [-1.5, 0.0, 1.5], "pressure_GPa": [2.18, 0.0, -2.04], "lowest_form": {"mean_distance_from_Be_to_its_4_nearest_B_Å": [2.064, 2.075, 2.086]}, "saddle": {"mean_distance_from_Be_to_its_3_nearest_As_Å": [2.114, 2.124, 2.133]}, "barrier_eV": [1.259, 1.224, 1.189]}, "biaxial_strain_on_(0 0 1)_unless_another_is_named": {"strain_%": [-2.0, -1.0, 0.0, 1.0, 2.0], "stress_GPa": [-7.02, -3.38, 0.0, 3.12, 6.01], "volume_change_per_unit_strain": 1.54, "lowest_form": {"mean_distance_from_Be_to_its_4_nearest_B_Å": [2.054, 2.065, 2.075, 2.086, 2.097]}, "saddle": {"mean_distance_from_Be_to_its_3_nearest_As_Å": [2.105, 2.114, 2.124, 2.133, 2.143]}, "barrier_eV": [1.291, 1.259, 1.224, 1.186, 1.146]}, "uniaxial_stress_along_[1 1 0]_unless_another_is_named": {"strain_%": [-1.0, 0.0, 1.0], "stress_GPa": [-3.29, 0.0, 3.1], "volume_change_per_unit_strain": 0.76, "lowest_form": {"mean_distance_from_Be_to_its_4_nearest_B_Å": [2.07, 2.075, 2.081]}, "saddle": {"direction": ["[1 1 0]", null, "[1 -1 0]"], "mean_distance_from_Be_to_its_3_nearest_As_Å": [2.122, 2.124, 2.131]}, "barrier_eV": [1.231, 1.224, 1.197]}}, "run_times": ["r²SCAN relaxation and search for lower states of the perfect supercell, in the DFT code (256 atoms): 276 s on 16 vCPUs (AMD EPYC).", "r²SCAN relaxation and search for lower states, in the DFT code (257 atoms): 438 s on 16 vCPUs (AMD EPYC 9755).", "r²SCAN relaxations and searches for lower states under strain of the perfect supercell, in the DFT code, 4 runs (256 atoms): 374 to 637 s each on 16 vCPUs (AMD EPYC, Intel Xeon).", "r²SCAN relaxations and searches for lower states under strain, in the DFT code (257 atoms): 3,025 s on 16 vCPUs (Intel Xeon 6975P-C).", "r²SCAN saddle search and search for lower states, in the DFT code (257 atoms): 2,102 s on 16 vCPUs (Intel Xeon 6975P-C).", "r²SCAN saddle searches and searches for lower states under strain, in the DFT code (257 atoms): 3,779 s on 16 vCPUs (AMD EPYC 9755).", "HSE06 relaxation and search for lower states of the perfect supercell, in the DFT code (256 atoms): 41 s on one H200.", "HSE06 relaxation and search for lower states, in the DFT code (257 atoms): 47 s on one H100.", "HSE06 saddle search and search for lower states, in the DFT code (257 atoms): 64 s on one H100.", "PBEsol relaxation and search for lower states of the perfect supercell, in the DFT code (256 atoms): 328 s on 16 vCPUs (AMD EPYC 9755).", "PBEsol relaxation and search for lower states, in the DFT code (257 atoms): 371 s on 16 vCPUs (AMD EPYC 9755).", "PBEsol saddle search and search for lower states, in the DFT code (257 atoms): 299 s on 16 vCPUs (Intel Xeon 6975P-C)."]}